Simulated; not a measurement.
{"formula": "Co2Pt9Cu", "space_group": "P4/mmm", "property": "altermagnetism and spin splitting", "method": {"name": "r²SCAN", "program": "dft", "known_error": "Its classing of a given order agreed with a second analysis for all 137 antiferromagnets in our tests, so it is as sure as the calculated order and structure."}, "notes": ["The values leave out spin–orbit coupling.", "The remaining notes are on the crystal's structure and ground state.", "r²SCAN puts the magnetic metals Cr, Fe and Co too low in energy beside many of their compounds, so one that has been made can seem unstable, most of all where that element is among its competing phases.", "r²SCAN can give a metal moments that are too large, or that the real one lacks, and can choose the wrong order."], "values": {"is_altermagnet": false, "largest_spin_moment_within_a_sphere_μB": 2.33}, "structure": {"cell": {"a": 3.866, "c": 11.617}, "sites": [["Co", "2g", 0, 0, 0.3317], ["Pt", "1c", 0.5, 0.5, 0], ["Pt", "2e", 0, 0.5, 0.5], ["Pt", "2h", 0.5, 0.5, 0.3336], ["Pt", "4i", 0, 0.5, 0.167], ["Cu", "1a", 0, 0, 0]], "relaxed_in": "r²SCAN", "starting_structure": "a calculated one from the Alexandria database"}, "ground_state": {"method": "r²SCAN", "program": "dft", "energy_above_hull_meV_per_atom": 1, "magnetic_order": "antiferromagnetic"}, "notes_on_the_results": {"notes": ["In the calculated order, spins are opposed in half of the Co–Co pairs at 3.87 Å and in none at 3.91 Å. The real crystal's pattern can be another.", "It isn't an altermagnet, since a translation takes one spin's atoms to the other's, which makes the two spins' bands the same at every k-point. None of the orders that were searched is one."]}}